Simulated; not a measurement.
{"formula": "BaSrAu2", "space_group": "Amm2", "property": "Mössbauer parameters", "of": {"nucleus": "197Au"}, "method": {"name": "r²SCAN", "program": "dft", "known_error": "Those of linear gold(I) were 11 to 38% too small, and those of square-planar gold(III) up to 1.9 mm/s off, most of all where the measured one is near zero."}, "notes": ["Spin–orbit coupling is left out, which can move the gradients at and beside Au. In our tests it moved some heavy elements' by next to nothing, and Bi's in Bi₂Se₃ by over half.", "The line was fitted to shifts from −1.47 to +2.45 mm/s, so one outside that range may be further off."], "values": {"sites": {"Au1": {"isomer_shift_mm_per_s": null, "quadrupole_splitting_mm_per_s": -1.33, "Vzz_1e21_V_per_m2": -12.5, "asymmetry": 0.14, "Vzz_axis": "along a"}, "Au2": {"isomer_shift_mm_per_s": null, "quadrupole_splitting_mm_per_s": 1.78, "Vzz_1e21_V_per_m2": 15.9, "asymmetry": 0.6, "Vzz_axis": "along b"}}}, "structure": {"cell": {"a": 4.838, "b": 4.394, "c": 11.904}, "sites": [["Ba", "2a", 0, 0, 0], ["Sr", "2b", 0.5, 0, 0.2736], ["Au", "2a", 0, 0, 0.7182], ["Au", "2b", 0.5, 0, 0.5635]], "relaxed_in": "r²SCAN", "starting_structure": "a calculated one from the Alexandria database"}, "ground_state": {"method": "r²SCAN", "program": "dft", "energy_above_hull_meV_per_atom": 13, "magnetic_order": "none"}, "notes_on_the_results": {"notes": ["The parameters are for atoms at rest. Velocities are for the γ ray of 77.3 keV. The splitting has the sign of eQVzz, for the ground level's tabulated quadrupole moment Q of +547 mb (Stone, IAEA, INDC(NDS)-0833, 2021). A site's number counts its element's sites in the structure's order.", "At Au1 the isomer shift comes out as +6.68 mm/s.", "At Au2 the isomer shift comes out as +6.90 mm/s.", "By Löwdin's projections in the DFT code, Au1's d orbitals hold 9.72 electrons, and dxy + dx²−y² − (dxz + dyz)/2 − dz² is 0.00, with z along the axis of Vzz; Au2's d orbitals hold 9.71 electrons, and dxy + dx²−y² − (dxz + dyz)/2 − dz² is 0.00, with z along the axis of Vzz. These counts move charge from anions to cations, so they compare only between sites with like neighbours, and to about 0.03 electron. A positive imbalance makes Vzz more positive, but uneven p orbitals, which aren't counted, often outweigh it.", "The isomer shift is against a source in Pt, from the density at the nucleus by a straight line that is fitted to the measured shifts of 12 sites. It misses those by nearly a fifth of their range, so the shift isn't given as a value."]}, "run_times": {"this_property": ["r²SCAN single point with electric field gradients (4 atoms, 8,400 k-points): 3.9 min on 4 vCPUs (Intel Xeon).", "r²SCAN single point with electric field gradients on a coarser k-mesh as a check (4 atoms, 3,234 k-points): 2.7 min on 4 vCPUs (Intel Xeon).", "r²SCAN single point (4 atoms, 1,600 k-points): 50 s on 4 vCPUs (AMD EPYC).", "Together these used 29 vCPU-minutes."]}}